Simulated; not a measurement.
{"step": "Co(Me-amd)* + H* → Co* + HMe-amd*", "abbreviations": {"HMe-amd": "N,N'-dimethylacetamidine, C4H10N2", "Me-amd": "N,N'-dimethylacetamidinate, C4H9N2"}, "face": "CoSi₂(111)", "about": "Part of a network of reactions for the thermal atomic layer deposition of CoSi2 on itself. The slab was cut from the crystal at rev-vdW-DF2's lattice (a = 5.349 Å), and is 10.7 Å thick, with its lowest 50% of atoms held and Si outermost. In rev-vdW-DF2 it had the lowest surface energy of 18 endings of 9 low-index faces that aren't polar, each in its smallest cell, at chemical potentials midway between those of the film's equilibria with its two neighbouring solids. In rev-vdW-DF2's tests of this slab with Cl, CO and an adatom, a finer k-mesh than the energies' moved an energy of adsorption by up to 0.02 eV (1.6%), a wider cell (where the site was the same) by 0.01 eV (1.2%), and more held layers by 0.09 eV (7.5%), where the percentages are of those energies' mean size.", "method": "Plane-wave PAW DFT in our DFT code. rev-vdW-DF2 made the structures and vibrations, from starts that learned potentials proposed, and r²SCAN+rVV10, optB88-vdW and RPBE are single points on those structures. optB88-vdW is close kin to rev-vdW-DF2, so their agreement shows little, and RPBE has no dispersion, so it binds large fragments too weakly. A star marks what is adsorbed. Each fragment is alone in its cell on a clean face, where a film that grows is crowded and rough. Energies are electronic, with no zero-point energy unless they say so. The slab is Co36Si72, with its lowest 54 atoms held, in a cell of 1.12 nm² by 30 Å, with a dipole correction. Its k-mesh is 2×2 shifted for structures and 3×3 shifted for energies, which are extrapolated from a Gaussian smearing of 0.2 eV. Each energy had a search for lower electronic states. rev-vdW-DF2's also tested for a magnet, and the other methods have spin only where it found one. Wavenumbers are with the slab held still, so by the reduced mass the stretch of a bond to one of its atoms is too low, by up to about half where that atom is much the lighter. Reactants and products are each at their lowest found, and apart, from runs that aren't among those timed here. Atoms count as bonded within 1.22 times the sum of their covalent radii plus 0.1 Å, and hollows of different stacking aren't told apart.", "search": "The learned potential PET-MAD began 64 scans, and refined the lowest. Another learned potential climbed from 32 copies of the lowest tops. DFT tried 1 of the lowest paths, and a lower one may exist. Moves between sites and conformers are taken to be faster than the step. One calculator jumped between all these structures, which is the likely cause of any warning on its trajectory's energy.", "known_errors": ["Against 15 barriers of small molecules on Ru, Rh, Ir and NiAl, derived from measurements (three are those of functionals that match molecular beams, one of them RPBE), the mean absolute error was 0.41 eV (46% of the mean size) in rev-vdW-DF2, 0.50 (55%) in r²SCAN+rVV10, 0.35 (39%) in optB88-vdW and 0.16 (18%) in RPBE. On average rev-vdW-DF2 put the 7 from the gas 0.56 eV (77%) too low, the 5 splittings on the surface 0.29 eV (31%) too low and the 3 recombinations 0.28 eV (22%) too high. In rev-vdW-DF2, 29 differences between them of over 0.2 eV (0.87 on average) were 58% off, and 86% had the right sign. So rev-vdW-DF2 missed our pass mark (0.2 eV and 25%, with differences under 50% off and 85% right in sign). RPBE met it. Trends between faces are barely tested. No measured case had a halogen, a precursor or a large ligand, or was on Mo or a silicide.", "In all 26 whole reactions that were checked against tabulated enthalpies (of metal halides, carbonyls and RuO₄), all four methods put the way from the gaseous precursor to the film too far uphill, by a mean 1.6 to 1.9 eV a molecule (47% to 57% of the mean size). Their spread doesn't show this error, and how it's shared among the steps is unknown.", "A random 162 steps were searched again on PET-MAD alone, about three times as hard and from another seed. In rev-vdW-DF2 its top was over 0.1 eV lower (about 14% of a typical barrier) in 24, and that much higher in 11. Only 10 of the lower ones were converged saddles that lead to the products, and those were at most 0.5 eV lower.", "As a test of the program alone, VASP made r²SCAN+rVV10 single points on the same structures for 1099 steps of smaller fragments without spin. Its barriers differed from our DFT code's by a mean 0.004 eV (0.6% of their mean size), and by at most 0.03."], "outcome": "On the lowest proposed path DFT couldn't converge this step's saddle, so the barrier is only an estimate, which may be too high or too low. The top is no stationary point: DFT relaxed it with its reacting coordinates held where PET-MAD's path was highest, and with springs on any other bond within the adsorbate that was about to part. ", "reaction_energy_eV": {"rev-vdW-DF2": 0.67, "r²SCAN+rVV10": 0.51, "optB88-vdW": 0.69, "RPBE": 0.59, "range": "0.18 eV, 29% of their mean size (0.18 eV without RPBE)", "signs": "agree"}, "in_rev-vdW-DF2": {"apart": {"Co(Me-amd)*": "Co to 3 Co and 4 Si; N to 1 Si", "H*": "H to 1 Co and 1 Si", "Co*": "Co to 3 Co and 4 Si", "HMe-amd*": "N to 1 Si"}, "at_the_top": {"bonds_to_the_slab_Å": {"Co1–Si(s)": [2.18, 2.27, 2.28, 2.34], "Co1–Co(s)": [2.49, 2.5, 2.51], "N6–Si(s)": [1.93]}, "own_bonds_Å": {"C2–N6": 1.47, "N6–C7": 1.32, "C7–C8": 1.5, "C7–N12": 1.35, "N12–C13": 1.45}, "bader_charge_e": -0.41, "bader_charges_e": {"Co1": -0.3, "C2": 0.32, "N6": -1.34, "C7": 1.04, "C8": 0.02, "N12": -1.15, "C13": 0.35}, "work_function_eV": {"clean": 5.15, "with_it": 3.22}, "d_band_centre_of_the_bonded_atoms_when_clean_eV": -1.26, "moment_of_the_cell_μB": 0.44, "largest_move_of_a_slab_atom_Å": 0.43, "wavenumbers_cm-1": "42i 52 71 88 119 131 148 154 186 196 208 211 224 274 304 401 476 527 550 650 804 963 1005 1039 1081 1085 1105 1131 1174 1350 1368 1383 1405 1417 1419 1431 1441 1447 1460 1469 1565 2918 2923 2950 2963 2991 2996 3011 3017 3028 3063"}}, "run_times": ["a search for a fragment's poses with the learned potential PET-MAD (124 atoms): 1,429 s on 16 vCPUs (AMD EPYC).", "a search for a step's saddles with the learned potential PET-MAD (125 atoms): 5,148 s on 16 vCPUs (AMD EPYC).", "rev-vdW-DF2 search for a saddle and its ends in our DFT code, with the learned potential PET-MAD choosing the steps (125 atoms): 8,818 s on 16 vCPUs (AMD EPYC).", "rev-vdW-DF2 relaxation of a slab in our DFT code (108 atoms): 32 s on 16 vCPUs (AMD EPYC).", "rev-vdW-DF2 single point on a slab in our DFT code, with a search for lower electronic states, 2 runs (108 atoms): 27 to 418 s each on 16 vCPUs (AMD EPYC).", "r²SCAN+rVV10 single point on a slab in our DFT code, with a search for lower electronic states (108 atoms): 159 s on 16 vCPUs (AMD EPYC).", "optB88-vdW single point on a slab in our DFT code, with a search for lower electronic states (108 atoms): 43 s on 16 vCPUs (AMD EPYC).", "RPBE single point on a slab in our DFT code, with a search for lower electronic states (108 atoms): 38 s on 16 vCPUs (AMD EPYC).", "searches for saddles and their ends with a learned potential, and not DFT (125 atoms): 56 s on one shared H100.", "rev-vdW-DF2 single point on a slab in our DFT code, with a search for lower electronic states (125 atoms): 321 s on 32 vCPUs (AMD EPYC).", "r²SCAN+rVV10 single point on a slab in our DFT code, with a search for lower electronic states (125 atoms): 285 s on 32 vCPUs (AMD EPYC).", "optB88-vdW single point on a slab in our DFT code, with a search for lower electronic states (125 atoms): 334 s on 32 vCPUs (AMD EPYC).", "RPBE single point on a slab in our DFT code, with a search for lower electronic states (125 atoms): 163 s on 32 vCPUs (AMD EPYC).", "rev-vdW-DF2 force constants of an adsorbate by finite differences in our DFT code, 3 runs (125 atoms): 1,033 to 1,351 s each on 16 vCPUs (AMD EPYC, Intel Xeon)."]}